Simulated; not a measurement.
{"property": "capture of carriers at a defect's level", "host": "monoclinic ZrO₂", "formula": "ZrO2", "space_group": "P2_1/c", "defect": "an interstitial O", "symbol": "O_i", "level": "(+1/0)", "series": ["Capture at the levels of O_i in monoclinic ZrO₂", "Capture at the (+1/0) level of O_i in monoclinic ZrO₂, alone and with a neighbouring defect", "Capture at the (+1/0) level of interstitials in monoclinic ZrO₂", "Capture at the (+1/0) level of interstitial O, in several hosts"], "method": "Every value is calculated by DFT, and not measured, in our plane-wave PAW DFT code. Each is under its method's name: the screened hybrid HSE06; DD-r²SCAN, which is r²SCAN with a share of 1/ε∞ = 0.206 of unscreened exact exchange; the middle-range hybrid HISS; or plain r²SCAN, whose gap is too narrow. The cell has 144 sites, on r²SCAN's lattice, with one mean-value k-point and smooth cutoffs centred on 510 eV (HSE06 and HISS) and 540 eV (DD-r²SCAN and r²SCAN). Each charge's start came from a search of many sites, shapes and spins in r²SCAN and HSE06, on an earlier build. HSE06 relaxed those starts. To find two states that a downhill path joins, one charge's structure is then given the other charge and relaxed. Each method relaxed both states at those spins, and followed each along the line through the minima, with closed shells kept unpolarised. Lower electronic states were searched for at both minima's structures, and not at the other points. The points take a looser SCF tolerance than the default, which moved a test's energy by under 0.2 meV. Where the carrier leaves its orbital on the defect, the difference of the two curves is extended as a straight line. Levels have Kumagai and Oba's correction (Phys. Rev. B 89, 195205), and count from that method's own band edges. The ions beyond the cell are added, as a second vibration that a point charge displaces, to the relaxation energies, Huang–Rhys factors, light, barriers and cross-sections. Cross-sections follow Alkauskas, Yan and Van de Walle (Phys. Rev. B 90, 075202), on each method's anharmonic curves. All take HSE06's electron–phonon coupling with the bands within 26 meV of the edge, uncorrected for the cell's charge, and a point charge's Sommerfeld factor at HSE06's harmonic mean mass. That analysis is by our own code. There is no spin–orbit coupling, dispersion term, vibrational entropy or narrowing of the gap by vibrations.", "lab_check": {"result": "This kind missed most of the marks that were set before it was compared with measurements. Only its levels passed. The figures are HSE06's, mostly for Si, Ge and GaN, and no gate oxide or silicon nitride was checked.", "levels": "Passed in HSE06 and DD-r²SCAN, and missed in the other two. 55 of 57 were found, and missed by 0.13 eV on average (10% of the gap), and by up to 0.67. DD-r²SCAN's missed by 0.13, HISS's by 0.18 and r²SCAN's by 0.28. Differences within a host missed by 0.14 eV, which is 90% of their mean size, though those over 0.2 eV had the right sign in 93% of pairs. The only three in oxides (Ga₂O₃ and ZnO) were all about 0.4 eV too shallow (34 to 71% of their depth). HSE06's gaps of GaN and AlN are 8% too narrow, and the other hybrids' 5 to 16% too wide. Oxides' gaps may be further off.", "relaxation_energies": "Missed. 20 were too large by 0.17 eV on average (53% of the measured mean), as an offset and not a factor, and the other hybrids' were larger still. In GaN about 0.07 eV of that comes from how the measured ones are defined. Changes within a host were good to 28%, and those over 0.1 eV had the right sign in 96% of pairs. Ten phonon energies were 37% too low, largely as they leave out the ions beyond the cell.", "light": "Missed. All 16 energies were too low, by 0.45 eV on average (17%; DD-r²SCAN's missed by 12% and HISS's by 11%) and by up to 1.3 in ZnO, though changes over 0.2 eV within a host all had the right sign. Ten widths in GaN were within 11% on average, but their order was unreliable.", "cross_sections": "Missed badly. 30 of 44 got a value. The 16 that release under three times their relaxation energy were off by a median factor of 10, and by up to 10⁵. The other 14 were off by a median factor of about 6,000, and by up to 10¹⁰ or more, nearly all too low, as were all 7 at attractive centres.", "barriers": "Missed. The cross-sections' own had a value for only 11, which missed by 0.02 eV on average, or as much as their size. Of the 16 classical barriers on the curves, 8 were under 0.1 eV, and the rest were 0.12 to 2.3 eV. So a high barrier or a small cross-section here doesn't show that the real capture is slow."}, "known_error": "A random sample, of 69 levels of 25 defects, was repeated in HSE06 in a cell about twice as large, at one k-point. In gaps over 2 eV the levels moved by 0.3% of the gap on average, the relaxation energies by 1.5% of their mean and the barriers by 5% of theirs. In narrower gaps those were 1.3%, 7% and 27%, the last mostly in a few cases. Cross-sections typically moved under twofold, but at worst by over 10⁵ (in Ge). By the later, fuller set of those repeats, about one in nine distances between the minima, and one in seven Huang–Rhys factors, moved by 10% or more. Searching 26 crossings in all coordinates changed their barriers by about 20% of their mean, and lowered 5 by over 0.1 eV. In a small cell, VASP's HSE06 repeated 172 sums of the two relaxation energies to 0.3% of their mean in the wider gaps, and to 0.5% in the narrower. In one more it ended in another electronic state, and was 55% higher. A barrier that rests on an extended curve is rough. Searching 61 defects again, with three times the random moves, found a lower state at 7 of their 183 stable charges (4%).", "definitions": "Q is the mass-weighted distance along the straight line from the higher charge's minimum (x = 0) to the lower's (x = 1). A charge's relaxation energy is its energy at the other's structure above its own minimum. Its phonon energy is from the cell's curvature along Q about that minimum, and its Huang–Rhys factor counts the phonons in its relaxation. A barrier on the curves is the least classical energy at which the two states meet, with the carrier at its band's edge. Tunnelling or a crossing off the line can make a real activation energy far lower, and a repulsive centre's field adds to it. Marcus's is (released − λ)²/4λ, for the mean relaxation energy λ, where the two are within twofold. A capture is inverted if it releases more than the final charge's relaxation energy. Light's energies are vertical ones, between the level and that band's edge. They're given where they lie in the gap and both charges keep the carrier on the defect, and don't show that it glows. A width is at half height, for a Gaussian. It takes one vibration along the line for all those in the cell, and so is narrower than they would give wherever soft and stiff ones both take part. A cross-section is for direct capture by many phonons alone, into one final structure, and is the coefficient over √(3kT/m), with the density-of-states mass. It leaves out capture through excited or hydrogen-like states, other vibrations, Auger capture and light, so a real one can be far larger. The carrier is taken to be in its band, though many oxides trap holes by themselves. A host's atom between the sites, with an empty site beside it, has sometimes just swung aside by about 1 Å, with its bonds whole. A small v is a vacancy.", "notes_with_values_in_HSE06_unless_they_name_another_method": ["In this host HSE06 traps a hole with no defect, about 0.18 eV from its band's edge. So a defect binds one only by as much as its level is deeper than that.", "Some of these results are doubtful; see the notes after them."], "band_gap_eV": {"HSE06": 5.29, "DD-r²SCAN": 6.01, "HISS": 6.14, "r²SCAN": 4.15}, "level_above_valence_band_eV": {"HSE06": 0.99, "DD-r²SCAN": 1.3, "HISS": 1.4, "r²SCAN": 0.32}, "distance_between_the_minima_u½Å": {"HSE06": 5.63, "DD-r²SCAN": 5.69, "HISS": 5.73, "r²SCAN": 5.64}, "longest_move_of_an_atom_Å": {"HSE06": 0.85, "DD-r²SCAN": 0.86, "HISS": 0.87, "r²SCAN": 0.85}, "part_of_each_relaxation_energy_from_ions_beyond_the_cell_eV": 0.27, "states": [{"charge": 1, "net_spin_μB": 1, "structure_in_HSE06": "One O lies between the sites, with 1 O at 1.35 Å and 3 Zr at 2.19 to 2.79 Å.", "relaxation_is_a_rough_one_from_an_extended_curve_in": "HSE06, DD-r²SCAN and r²SCAN", "relaxation_energy_eV": {"HSE06": 1.31, "DD-r²SCAN": 1.36, "HISS": 1.6, "r²SCAN": 0.98}, "phonon_energy_meV": {"HSE06": 26, "DD-r²SCAN": 26, "HISS": 27, "r²SCAN": 24}, "Huang_Rhys_factor": {"HSE06": 44.0, "DD-r²SCAN": 45.0, "HISS": 52.0, "r²SCAN": 33.0}}, {"charge": 0, "net_spin_μB": 0, "structure_in_HSE06": "One O lies 0.74 Å from a 3-fold site of O, with 1 O at 1.44 Å and 3 Zr at 2.19 to 2.37 Å.", "relaxation_energy_eV": {"HSE06": 1.74, "DD-r²SCAN": 1.83, "HISS": 1.9, "r²SCAN": 1.6}, "phonon_energy_meV": {"HSE06": 32, "DD-r²SCAN": 33, "HISS": 33, "r²SCAN": 32}, "Huang_Rhys_factor": {"HSE06": 49.0, "DD-r²SCAN": 51.0, "HISS": 52.0, "r²SCAN": 45.0}}], "electron_capture": {"reaction": "O_i(+1) + e⁻ → O_i(0)", "centre": "attractive", "energy_released_eV": {"HSE06": 4.3, "DD-r²SCAN": 4.71, "HISS": 4.74, "r²SCAN": 3.83}, "barrier_on_the_curves_eV": {"HSE06": "over 2.5", "DD-r²SCAN": "over 2.5", "HISS": "over 2.5", "r²SCAN": "over 2.5"}, "Marcus's_barrier_eV": {"HSE06": 1.27, "DD-r²SCAN": 1.52, "HISS": 1.28, "r²SCAN": 1.25}, "emitted_light_eV": {"HSE06": 2.56, "DD-r²SCAN": 2.89, "HISS": 2.83, "r²SCAN": 2.23}, "its_width_at_0_K_eV": {"HSE06": 0.42, "DD-r²SCAN": 0.43, "HISS": 0.43, "r²SCAN": 0.41}, "doubts_on_the_cross_section": "An attractive centre often captures much faster through its hydrogen-like states.", "direct_multiphonon_cross_section_at_300_K_cm²": {"HSE06": "under 1e-24", "DD-r²SCAN": "under 1e-24", "HISS": "under 1e-24", "r²SCAN": "under 1e-24"}, "in_HSE06": {"coupling_eV_per_u½Å": 0.0079, "coupling_taken_at": "O_i(+1)", "Sommerfeld_factor_at_300_K": 9.7}}, "hole_capture": {"reaction": "O_i(0) + h⁺ → O_i(+1)", "centre": "neutral", "energy_released_eV": {"HSE06": 0.99, "DD-r²SCAN": 1.3, "HISS": 1.4, "r²SCAN": 0.32}, "barrier_rests_on_an_extended_curve_in": "HSE06, DD-r²SCAN and r²SCAN", "barrier_on_the_curves_eV": {"HSE06": 0.04, "DD-r²SCAN": 0.0, "HISS": 0.02}, "Marcus's_barrier_eV": {"HSE06": 0.05, "DD-r²SCAN": 0.01, "HISS": 0.02, "r²SCAN": 0.18}, "absorbed_light_that_frees_the_carrier_eV": {"HSE06": 2.73, "DD-r²SCAN": 3.12, "HISS": 3.3, "r²SCAN": 1.93}, "direct_multiphonon_cross_section_at_300_K_cm²": {"HSE06": 1.3e-15, "DD-r²SCAN": 4.4e-15, "HISS": 3e-15, "r²SCAN": 6.5e-18}, "its_range_among_the_hybrids_in_decades": 0.5, "in_HSE06": {"coupling_eV_per_u½Å": 0.0054, "coupling_taken_at": "O_i(+1)", "Sommerfeld_factor_at_300_K": 1.0, "coefficient_at_300_K_cm³_per_s": 8.1e-09, "cross_section_cm²": {"150 K": 1.5e-15, "450 K": 1.2e-15}, "its_activation_energy_near_300_K_eV": 0.0}}, "agreement_between_methods": {"the_level_lies": {"in the gap's lower half": "HSE06, DD-r²SCAN, HISS and r²SCAN"}, "the_lower_barrier_on_the_curves_is": {"the hole's": "HSE06, DD-r²SCAN, HISS and r²SCAN"}, "the_electron's_capture_is": {"inverted": "HSE06, DD-r²SCAN, HISS and r²SCAN"}, "the_hole's_capture_is": {"not inverted": "HSE06, DD-r²SCAN, HISS and r²SCAN"}, "range_of_λ_among_the_hybrids_as_percent_of_its_mean": 14}, "atoms_in_HSE06": {"orbital_that_takes_the_carrier": "By Löwdin's projections at x = 0.5 and one k-point, which can make like atoms differ, it has 42% on O1 (mostly p), 19% on O2 (mostly p), 13% on O4 (mostly p) and 11% on O3 (mostly p), and 2% on the half of the atoms that is furthest from the defect.", "bonds_and_near_distances_that_change_most_Å_from_+1_to_0": ["Zr4–O1 3.017 → 2.297", "Zr3–O1 2.791 → 2.261", "Zr2–O1 2.594 → 3.088", "O10–Zr3 2.219 → 2.328", "Zr5–O10 2.301 → 2.194", "O2–O1 1.347 → 1.443"], "columns": "atom | place at x = 0, in Å from the defect's middle | move to x = 1, in Å | moments at x = 0 and 1, in μB | Bader charges likewise", "nearest_atoms": ["O1 | 0.00 0.00 0.00 | 0.10 -0.73 -0.18 | 0.53 0.00 | -0.32 -0.73", "O2 | 0.26 -1.21 -0.53 | 0.50 -0.57 -0.38 | 0.19 0.00 | -0.62 -0.71", "Zr1 | 1.72 0.38 -1.30 | -0.08 -0.08 0.01 | 0.00 0.00 | 2.72 2.73", "O3 | -0.02 1.52 -1.66 | -0.05 -0.05 0.04 | 0.14 0.00 | -1.25 -1.33", "O4 | -0.08 -0.58 2.24 | -0.01 0.07 0.04 | 0.09 0.00 | -1.29 -1.33", "O5 | -0.55 2.18 1.11 | 0.02 -0.06 -0.03 | 0.00 0.00 | -1.33 -1.34", "Zr2 | -1.73 0.64 1.83 | -0.02 0.02 0.04 | 0.00 0.00 | 2.74 2.73", "O6 | -2.48 -0.88 0.45 | -0.01 0.06 0.01 | 0.00 0.00 | -1.38 -1.38", "O7 | 2.62 -0.81 0.42 | 0.07 0.00 0.01 | 0.00 0.00 | -1.39 -1.39", "Zr3 | 1.20 -2.02 1.51 | -0.04 0.09 -0.09 | 0.00 0.00 | 2.73 2.73", "Zr4 | -1.51 -2.48 -0.80 | 0.17 0.08 0.00 | 0.00 0.00 | 2.71 2.72", "O8 | 0.81 -0.45 -3.06 | 0.03 0.08 -0.09 | 0.01 0.00 | -1.34 -1.33", "O9 | -0.13 -3.80 -1.53 | -0.09 -0.22 0.05 | 0.00 0.00 | -1.34 -1.33", "O10 | 2.23 -3.48 0.20 | 0.07 -0.08 0.02 | 0.00 0.00 | -1.39 -1.38", "Zr5 | 3.42 -4.57 1.84 | -0.03 0.01 0.00 | 0.00 0.00 | 2.73 2.73"]}, "curves_in_HSE06": {"columns": "x | Q in u½Å | the cell's energy in eV above its own minimum, of O_i(+1) | of O_i(0). Brackets mark a point that the curve leaves out, as one charge's electrons are changing their state there or before it, and a dash one that wasn't obtained.", "points": ["-0.80 | -4.52 | 2.607 | 5.055", "-0.61 | -3.46 | 1.421 | 3.705", "-0.43 | -2.43 | 0.633 | 2.731", "-0.26 | -1.47 | 0.207 | 2.095", "0.00 | 0.00 | 0.000 | 1.470", "0.12 | 0.70 | 0.034 | 1.251", "0.25 | 1.41 | 0.121 | 1.045", "0.38 | 2.11 | 0.239 | 0.836", "0.50 | 2.81 | 0.373 | 0.617", "0.62 | 3.52 | 0.516 | 0.399", "0.75 | 4.22 | 0.667 | 0.201", "0.88 | 4.93 | 0.825 | 0.056", "1.00 | 5.63 | (0.972) | 0.000", "1.20 | 6.77 | (1.208) | 0.188", "1.35 | 7.62 | – | 0.626", "1.51 | 8.52 | – | 1.415", "1.68 | 9.45 | – | 2.603"]}, "host_crystal": {"primitive_cell_Å": ["5.1534 0.0000 -0.0098", "0.0000 5.2249 0.0000", "-0.8617 0.0000 5.2606"], "supercell_matrix": [[-1, -2, -1], [1, -2, 1], [-2, 1, 1]], "nearest_image_Å": 12.5, "means_over_directions_in_r²SCAN": {"optical_permittivity": 4.86, "static_permittivity": 20.1, "mean_longitudinal_optical_phonon_meV": 87}, "masses_of_one_band_and_valley_in_HSE06": {"electron": {"density_of_states": 3.1, "harmonic_mean": 1.4}, "hole": {"density_of_states": 3.3, "harmonic_mean": 2.6}}}, "notes_on_the_results": {"notes_with_values_in_HSE06_unless_they_name_another_method": ["O_i(+1) is never the lowest charge (a negative U), by at least 0.02 eV: +2 and 0 are equal at 1.01 eV from the valence band's edge.", "In HSE06, DD-r²SCAN, HISS and r²SCAN an atom moves by over 0.6 Å, so one straight vibration describes the change only roughly.", "In r²SCAN the bound on the electron's barrier holds only on this straight line. Two parabolas with the mean relaxation energy would cross at under half that height, so a bent path may be far lower."]}, "run_times": ["HSE06 relaxation and search for lower electronic states in our DFT code, 3 runs (145 atoms): 24 to 26 s each on one H100.", "HSE06 in our DFT code: both charges' relaxations, the points of both curves, and the searches for lower electronic states (145 atoms): 187 s on one H100.", "HSE06 relaxation of the perfect supercell, and band edges in the primitive cell, in our DFT code (144 atoms): 16 s on one H200.", "HSE06 electron–phonon couplings with the band edges in our DFT code (145 atoms): 131 s on one H100.", "DD-r²SCAN in our DFT code: both charges' relaxations, the points of both curves, and the searches for lower electronic states (145 atoms): 237 s on one H100.", "DD-r²SCAN relaxation of the perfect supercell, and band edges in the primitive cell, in our DFT code (144 atoms): 24 s on one H200.", "HISS in our DFT code: both charges' relaxations, the points of both curves, and the searches for lower electronic states (145 atoms): 276 s on one H100.", "HISS relaxation of the perfect supercell, and band edges in the primitive cell, in our DFT code (144 atoms): 33 s on one H200.", "r²SCAN in our DFT code: both charges' relaxations, the points of both curves, and the searches for lower electronic states (145 atoms): 977 s on 32 vCPUs (AMD EPYC 9755).", "r²SCAN relaxation of the perfect supercell, and band edges in the primitive cell, in our DFT code (144 atoms): 12 s on 32 vCPUs (AMD EPYC)."]}